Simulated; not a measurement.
{"formula": "WNi12Zn3", "space_group": "P4/mmm", "property": "magnetic moments under pressure", "method": {"name": "r²SCAN, from cells of slightly less and more volume with the shape and atoms relaxed, at 0 K", "program": "dft", "known_error": "In our tests of r²SCAN on three strongly magnetic metals, the net moment's fall with pressure was within 12% of the measured one in two of them, but three times too small in YFe₂, and in 29 crystals whose d ln m/d ln V was 1 or more, another meta-GGA found no magnetic order in half, and typically differed by a factor of two in the rest."}, "notes": ["The values leave out spin–orbit coupling.", "The remaining notes are on the crystal's structure and ground state.", "r²SCAN can give a metal moments that are too large, or that the real one lacks, and can choose the wrong order."], "caution": "The crystal's structure or ground state is in some doubt; see the notes after the results.", "values": {"log_moment_slope_with_log_volume": 0.97, "hydrostatic_bulk_modulus_GPa": 209}, "structure": {"cell": {"a": 3.556, "c": 14.113}, "sites": [["W", "1a", 0, 0, 0], ["Ni", "1c", 0.5, 0.5, 0], ["Ni", "1d", 0.5, 0.5, 0.5], ["Ni", "2h", 0.5, 0.5, 0.2511], ["Ni", "4i", 0, 0.5, 0.1251], ["Ni", "4i", 0, 0.5, 0.3758], ["Zn", "1b", 0, 0, 0.5], ["Zn", "2g", 0, 0, 0.2533]], "relaxed_in": "r²SCAN", "starting_structure": "a calculated one from the Alexandria database"}, "ground_state": {"method": "r²SCAN", "program": "dft", "energy_above_hull_meV_per_atom": 13, "magnetic_order": "antiferromagnetic", "kind_of_order_is_decided_in_this_method": false}, "notes_on_the_results": {"notes": ["With 2% less and more volume (steps of 0.02 in ln V), and the shape and atoms relaxed, in the same magnetic order, the pressure changes by +4.38 and −3.97 GPa, which is a bulk modulus of 209 GPa. Each 1% of volume changes a by 0.32% and c by 0.36%.", "The integral of the spin density's size, which is 0.28 μB per atom, changes by −1.94% when squeezed and by +1.93% when stretched, so d ln m/d ln V is 0.97.", "The remaining notes are on the crystal's structure and ground state.", "The magnetic order is undecided, since the lowest states are too close to rank with confidence."]}, "run_times": {"this_property": ["r²SCAN relaxation in a fixed cell, 5 runs (32 atoms, 242 k-points, spin-polarised): from 2.5 min (2 steps) to 6.4 min (4 steps) on 16 vCPUs (Intel Xeon), summing to 19 min."]}}